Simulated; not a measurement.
{"formula": "CuInSiSe4", "space_group": "I-4", "property": "lattice thermal conductivity", "of": {"temperature_K": 600}, "method": {"name": "the phonons' Boltzmann equation with three-phonon, four-phonon and isotope scattering, and wave-like tunnelling between branches, on forces from r²SCAN+rVV10", "program": "The DFT code, phono3py 4.13 and FourPhonon 1.3, with our own scripts for the force constants", "known_error": "In our test of r²SCAN near 300 K on 7 crystals with such strongly damped phonons, it was typically a factor of 1.4 from the measured value, and mostly too low."}, "notes": ["The crystal is taken as perfectly ordered, and any mixing of its elements on one kind of site, as in a solid solution, would usually lower the conductivity, and greatly if their masses differ widely.", "The conductivity is a mean over directions, for the perfect lattice as it is at 0 K, whether or not that survives to this temperature.", "The force constants were fitted to the forces in 206 randomly displaced supercells, with Born charges found by perturbation theory with r²SCAN.", "The strongest bonds set the cubic forces' share, which says little of a loosely held atom.", "The carriers' medians are weighted by the heat that each mode carries, and that of the free path needn't be the product of the other two. These medians follow whichever modes still carry the heat, so more scattering can raise them.", "Branches are counted from the lowest at each wavevector.", "The phonons' mesh has 1,694 wavevectors, and a listed mode's share of the heat is that of all its equivalent wavevectors together. The modes nearest Γ also stand for the longer waves that the mesh misses, so their shares, and those of the lowest frequencies, depend on the mesh. The four-phonon rates are sampled at random, so the lifetime and share of a mode that is scattered mostly that way can be far off.", "Tunnelling between branches is in the conductivity, and is left out of the shares of the heat and of the medians.", "Wavevectors q are in the reciprocal axes of the conventional cell.", "The remaining notes are on the crystal's structure and ground state.", "r²SCAN+rVV10 puts Cu's and Ag's filled d levels too high, so such a compound's gap is typically 0.6 to 1.1 eV too narrow, and can close."], "caution": "Some of these results are doubtful; see the notes after them.", "structure": {"cell": {"a": 5.78, "c": 10.32}, "sites": [["Cu", "2a", 0, 0, 0], ["In", "2b", 0, 0, 0.5], ["Si", "2c", 0, 0.5, 0.25], ["Se", "8g", 0.2279, 0.2422, 0.1402]], "relaxed_in": "r²SCAN+rVV10", "starting_structure": "a calculated one, made by putting other elements into a structure from the Materials Project or the Crystallography Open Database and relaxing it with the learned potential PET-OMat"}, "values": {"conductivity_W_per_m_K": 2.2, "conductivity_by_axis_W_per_m_K": {"a": 2.0, "b": 2.0, "c": 2.8}, "isotopically_pure_conductivity_W_per_m_K": 2.3, "conductivity_in_100_nm_grains_W_per_m_K": 1.4, "conductivity_by_axis_within_one_100_nm_grain_W_per_m_K": {"a": 1.3, "b": 1.3, "c": 1.8}, "frequency_below_which_heat_is_carried_in_100_nm_grains_cm-1": {"50%": 38, "90%": 64}, "percent_of_heat_by_the_lowest_three_branches_in_100_nm_grains": 89, "lattice_thermal_diffusivity_mm2_per_s": 1.4, "isochoric_heat_capacity_MJ_per_m3_K": 1.65, "heat_carriers": {"median_free_path_nm": 46, "median_speed_km_per_s": 2.0, "median_lifetime_ps": 19, "percent_of_heat_capacity_that_carries_half_the_heat": 0.65}, "frequency_below_which_heat_is_carried_cm-1": {"50%": 31, "90%": 54}, "percent_of_heat_by_frequency_cm-1": {"0 to 10": 4, "10 to 20": 25, "20 to 30": 19, "30 to 40": 20, "40 to 50": 17, "50 to 60": 6, "60 to 70": 2, "over 70": 5}, "percent_of_heat_by_branch": {"1": 41, "2": 28, "3": 24, "4": 1, "5": 1, "6": 1, "7 to 21": 3}, "modes_that_carry_the_most_heat": [{"branch": 1, "at": "q = (1/11, 0, 0)", "equivalent_wavevectors": 4, "frequency_cm-1": 10, "speed_km_per_s": 1.9, "lifetime_ps": 220, "percent_of_heat": 4.0}, {"branch": 3, "at": "q = (1/11, 0, 1/7)", "equivalent_wavevectors": 8, "frequency_cm-1": 28, "speed_km_per_s": 3.8, "lifetime_ps": 30, "percent_of_heat": 3.7}, {"branch": 1, "at": "q = (1/11, 0, 1/7)", "equivalent_wavevectors": 8, "frequency_cm-1": 11, "speed_km_per_s": 1.6, "lifetime_ps": 140, "percent_of_heat": 2.8}, {"branch": 3, "at": "q = (1/11, 0, 0)", "equivalent_wavevectors": 4, "frequency_cm-1": 18, "speed_km_per_s": 3.4, "lifetime_ps": 45, "percent_of_heat": 2.7}, {"branch": 2, "at": "q = (1/11, 0, 1/7)", "equivalent_wavevectors": 8, "frequency_cm-1": 17, "speed_km_per_s": 2.4, "lifetime_ps": 52, "percent_of_heat": 2.5}, {"branch": 3, "at": "q = (0, 0, 1/7)", "equivalent_wavevectors": 2, "frequency_cm-1": 16, "speed_km_per_s": 3.4, "lifetime_ps": 97, "percent_of_heat": 2.5}, {"branch": 1, "at": "q = (1/11, 1/11, 1/7)", "equivalent_wavevectors": 8, "frequency_cm-1": 14, "speed_km_per_s": 2.0, "lifetime_ps": 76, "percent_of_heat": 2.4}, {"branch": 2, "at": "q = (1/11, 0, 0)", "equivalent_wavevectors": 4, "frequency_cm-1": 13, "speed_km_per_s": 2.5, "lifetime_ps": 72, "percent_of_heat": 2.3}], "heat_capacity_weighted_anharmonic_linewidth_percent_of_frequency": 4.3, "that_linewidth_without_four_phonon_scattering_percent": 2.8, "cubic_forces_at_classical_thermal_displacements_percent_of_harmonic": 27, "four_phonon_percent_of_heat_carrying_phonons_scattering": 23, "tunnelling_percent_of_conductivity": 5}, "ground_state": {"method": "r²SCAN+rVV10", "program": "dft", "energy_above_hull_meV_per_atom": 0, "magnetic_order": "none"}, "notes_on_the_results": {"notes": ["The conductivity would be 32% higher without four-phonon scattering, and 1% lower in the relaxation-time approximation.", "Our own correction for the longest sound waves, which phono3py's mesh samples poorly, gives 12% of the conductivity.", "The grains' walls are taken to scatter every phonon. The conductivity in grains includes 0.11 W/(m K) of tunnelling, which was calculated again with the walls' scattering added to the modes' widths. The values by axis within one grain include tunnelling.", "Tunnelling isn't calculated again for the mean values without four-phonon scattering and with one isotope of each element, but is held at 0.11 W/(m K).", "By the fitted force constants, the lowest optical mode at Γ is 64 cm⁻¹, with 62% of its kinetic energy on Se, 23% on Cu and 15% on In; and the lowest mode of the waves that double the cell, at q = (1/2, 0, 1/2), is 42 cm⁻¹, with 53% of its kinetic energy on Se, 29% on In and 13% on Cu. A mode can be low because its atoms are heavy, so these shares needn't show which atom is held most loosely.", "At 600 K its phonons are strongly damped. Heat then also shifts their frequencies, which is left out, and can change the value by a third or more.", "A separate calculation of its harmonic spectrum, by frozen waves, found no imaginary mode at its own wavevectors."]}, "run_times": {"this_property": ["Drawing of randomly displaced supercells: 2 s on 4 vCPUs (AMD EPYC).", "r²SCAN+rVV10 single point, 156 runs: from 5 s (28 atoms, 12 k-points) to 17 s (35 atoms, 12 k-points) on 16 vCPUs, summing to 28 min.", "r²SCAN+rVV10 single point, 54 runs: from 14 s (21 atoms, 12 k-points) to 30 s (28 atoms, 9 k-points) on 4 vCPUs (AMD EPYC), summing to 19 min.", "r²SCAN DFPT permittivity and Born charges with their ground state (7 atoms, 128 k-points, further k-points of its own for the field's response): 33 s on 16 vCPUs (AMD EPYC).", "phono3py and FourPhonon, phonon Boltzmann transport with three-phonon scattering and randomly sampled four-phonon processes, after a fit of force constants to given forces (7 atoms, 1,694 three-phonon q-points): 4.6 min on 16 vCPUs (Intel Xeon).", "Together these used 10 vCPU-hours."]}}